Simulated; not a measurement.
{"series": "Loss of H from PHₙ as a radical, in the gas", "what_changes": "the number of ligands, n", "about": "These values are gathered from the members' own records, and the series may have further members that aren't given here. A pair of members is compared in the methods that have both. The methods disagree on it if two put it in opposite orders, each by more than any stated margin, and it's otherwise too close to tell if one is within that margin. Signs are counted likewise. A percentage is null where the mean size is within the margin. Agreement between methods doesn't show that they're right.", "quantities": [{"quantity": "the reaction's enthalpy at 298 K, in kJ/mol", "methods_and_checks": ["Single points, in Gaussian bases, on PBE0-D3(BJ) structures, with shared vibrational and spin–orbit terms. CCSD(T) is in a triple-zeta basis, with MP2's correction to quadruple zeta. A member may never have been made. The check that follows covers only the members that are marked as within it. On 36 measured main-group bond enthalpies (nearly all to H, halogens or alkyls, and none of them to Ga or In), ωB97M-V is off by a mean of 10 kJ/mol (3.1%), and passes the marks that were set beforehand."], "members": [{"member": "PH3", "note": "It's within the check.", "ωB97M-V": 346.8, "PBE0-D3(BJ)": 332.5, "r²SCAN-D4": 332.3, "ωB97M(2)": 346.1, "CCSD(T)": 342.1}, {"member": "PH2", "note": "It's within the check.", "ωB97M-V": 326.2, "PBE0-D3(BJ)": 315.6, "r²SCAN-D4": 320.7, "ωB97M(2)": 320.6, "CCSD(T)": 318.2}, {"member": "PH", "note": "It's within the check.", "ωB97M-V": 305.5, "PBE0-D3(BJ)": 300.8, "r²SCAN-D4": 305.8, "ωB97M(2)": 293.3, "CCSD(T)": 292.0}], "agreement": {"margin": 4.0, "all methods": {"on_each_member's_sign": {"agree": 3, "disagree": 0}, "on_each_pair's_order": {"agree": 3, "disagree": 0}}, "PBE0-D3(BJ) against ωB97M-V": {"on_each_member's_sign": {"agree": 3, "disagree": 0}, "on_each_pair's_order": {"agree": 3, "disagree": 0}, "mean_difference": -9.87, "mean_absolute_difference_as_percent_of_the_mean_size": 3.0, "mean_absolute_difference_in_changes_between_members_as_percent_of_their_mean_size": 23.2}, "r²SCAN-D4 against ωB97M-V": {"on_each_member's_sign": {"agree": 3, "disagree": 0}, "on_each_pair's_order": {"agree": 3, "disagree": 0}, "mean_difference": -6.57, "mean_absolute_difference_as_percent_of_the_mean_size": 2.1, "mean_absolute_difference_in_changes_between_members_as_percent_of_their_mean_size": 35.8}, "ωB97M(2) against ωB97M-V": {"on_each_member's_sign": {"agree": 3, "disagree": 0}, "on_each_pair's_order": {"agree": 3, "disagree": 0}, "mean_difference": -6.17, "mean_absolute_difference_as_percent_of_the_mean_size": 1.9, "mean_absolute_difference_in_changes_between_members_as_percent_of_their_mean_size": 27.8}, "CCSD(T) against ωB97M-V": {"on_each_member's_sign": {"agree": 3, "disagree": 0}, "on_each_pair's_order": {"agree": 3, "disagree": 0}, "mean_difference": -8.73, "mean_absolute_difference_as_percent_of_the_mean_size": 2.7, "mean_absolute_difference_in_changes_between_members_as_percent_of_their_mean_size": 21.3}}}, {"quantity": "the length of the bond that breaks, in Å", "methods_and_checks": ["Relaxed in PBE0-D3(BJ), in the DFT code. On 33 measured gas-phase bond lengths, PBE0-D3(BJ) is off by a mean of 0.009 Å (0.5%), and passes the marks that were set beforehand."], "members": [{"member": "PH3", "PBE0-D3(BJ)": 1.419}, {"member": "PH2", "PBE0-D3(BJ)": 1.423}, {"member": "PH", "PBE0-D3(BJ)": 1.427}]}]}